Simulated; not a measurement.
{"formula": "ZnAl4", "space_group": "R-3m", "property": "optical response and colour of a metal", "method": {"name": "r²SCAN", "program": "dft", "known_error": "In our tests on 21 metals, its reflectance near 633 nm missed the measured one by 4 percentage points in the median, but by 19 to 28 in copper, TiN and AuAl₂, and in an earlier test by 38 in VN."}, "notes": ["The spectrum is that of independent particles, without local fields or spin–orbit coupling. The free electrons' damping isn't calculated, but taken as 0.1 eV. The transitions between bands are smeared by 0.1 eV, and their lifetimes, which would smooth peaks and dips, are left out.", "A reflectance is a flat surface's at normal incidence, and the colour is that of its mirror reflection in daylight. They and ε are means over polarisations. The film is free-standing and has that mean ε, and the sunlight is AM1.5G. The sphere is far smaller than the wavelength, and a value for a range is a mean over photon energy. The dip is the lowest clear local minimum from 390 to 750 nm, and its place is only rough.", "The lowest plasmon is taken as the first energy at which ε₁ rises through zero with an ε₂ under 2, or under 5 if that zero is sharp. The strongest peak of energy loss can lie far higher. Over 8 eV ε₁ often grazes zero, so the plasmon can be many eV wide, and another zero could have counted. Its energy hasn't been tested against measurement."], "values": {"unscreened_plasma_energy_of_free_electrons_eV": 10.93, "least_unscreened_plasma_energy_over_polarisations_eV": 10.76, "polarisation_of_plasmon_and_onset": "none, as they are those of the mean ε", "lowest_plasmon_eV": 15.65, "interband_onset_eV": null, "reflectance_percent": {"450 nm": 89, "550 nm": 89, "633 nm": 86, "650 nm": 85}, "permittivity_at_633_nm": {"ε1": -50, "ε2": 36}, "dip_in_reflectance": {"wavelength_nm": 670, "reflectance_percent": 84}, "interband_ε2": {"0.5 eV": 127, "0.75 eV": 93, "1 eV": 65, "1.25 eV": 39, "1.5 eV": 30, "2 eV": 32, "3 eV": 7.9, "5 eV": 1.4}, "plasmonic_quality_−ε1/ε2_at_633_nm": 1.4, "colour_CIELAB": {"L*": 95, "a*": -1, "b*": -1, "C*": 1}, "sunlight_absorbed_by_an_opaque_piece_percent": 11, "daylight_through_a_10_nm_film_percent": 8, "width_of_hyperbolic_range_eV": 0.0, "absorption_of_a_small_sphere_in_water_um2_per_um3": {"400 to 700 nm": 3.2, "700 to 1350 nm": 0.93}, "mean_interband_ε2_from_800_to_2500_nm": 66}, "structure": {"cell": {"a": 2.816, "c": 34.231}, "sites": [["Zn", "3a", 0, 0, 0], ["Al", "6c", 0, 0, 0.2006], ["Al", "6c", 0, 0, 0.3985]], "relaxed_in": "r²SCAN", "starting_structure": "a calculated one from the Alexandria database"}, "ground_state": {"method": "r²SCAN", "program": "dft", "energy_above_hull_meV_per_atom": 17, "magnetic_order": "none"}, "notes_on_the_results": {"notes": ["The free electrons' plasma energy is 10.93 eV (11.0 across c and 10.8 along c). With the transitions between bands, the lowest plasmon lies at 15.65 eV, where the mean ε₁ rises through zero and ε₂, with the free electrons' part, is 0.17.", "The mean ε₂ of the transitions between bands is already over 1 at 0.3 eV, the lowest energy that is looked at, so no onset is given. A clear window, in which it stays under 1 just above the plasmon, is looked for only where the plasmon lies under 5 eV.", "The absorption of a small sphere of it in water has no strong, clear peak between 0.5 and 5 eV, but rises to 24 μm² per μm³ by 5 eV. The sphere's plasmon needs ε₁ near −3.5 and a small ε₂."]}, "run_times": {"this_property": ["r²SCAN single point with independent-particle optics (5 atoms, 675 k-points, 40 bands, k·p interpolation between the k-points): 33 s on 4 vCPUs (AMD EPYC)."]}}